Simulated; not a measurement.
{"formula": "Sr2Rh3AuSn4", "space_group": "P-4m2", "property": "Bader charges", "method": {"name": "r²SCAN, with Bader's analysis of the density", "program": "our DFT code", "known_error": "In our tests on over 100 crystals, our DFT code's and VASP's mean charges of an element differed by 0.01 e in the median, and by about 0.3 e at most, in perchlorates, where our DFT code's match a calculation with all the electrons."}, "notes": ["Sites are numbered by element in the order of the structure's list, and are given only where an element's atoms differ by 0.05 e or more.", "A Bader charge is not an oxidation state: in a salt it's usually smaller, and in an alloy it also counts how the atoms share the space.", "Our own script averages the atoms' charges, and gives any maximum of the density on a bond between two like atoms of a non-metal or metalloid to those atoms.", "Electrons between the atoms, as in an electride, count as an atom's unless the density has a maximum there.", "The values leave out spin–orbit coupling."], "structure": {"cell": {"a": 4.666, "c": 10.528}, "sites": [["Sr", "2g", 0, 0.5, 0.2455], ["Rh", "1a", 0, 0, 0], ["Rh", "2g", 0, 0.5, 0.6226], ["Au", "1b", 0.5, 0.5, 0], ["Sn", "1c", 0.5, 0.5, 0.5], ["Sn", "1d", 0, 0, 0.5], ["Sn", "2g", 0, 0.5, 0.87]], "relaxed_in": "r²SCAN", "starting_structure": "a calculated one from the Alexandria database"}, "values": {"mean_charges_e": {"Sr": 1.43, "Rh": -0.99, "Au": -0.93, "Sn": 0.26}, "charges_of_unlike_sites_e": {"Rh1": -0.77, "Rh2": -1.1}, "mean_basin_volumes_Å3": {"Sr": 19.2, "Rh": 24.4, "Au": 25.7, "Sn": 23.0}}, "ground_state": {"method": "r²SCAN", "program": "our DFT code", "energy_above_hull_meV_per_atom": 61, "magnetic_order": "none"}, "run_times": {"this_property": ["Our DFT code, r²SCAN single point with Bader charges (10 atoms, 384 k-points): 49 s on 4 vCPUs (AMD EPYC)."]}}